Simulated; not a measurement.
{"formula": "Sc2InAl", "space_group": "Cmmm", "property": "electric field gradients and quadrupole couplings", "method": {"name": "r²SCAN", "program": "dft", "known_error": "In our tests on 74 crystals, none a known magnet or with a U, 83 quadrupole couplings lay typically 10% from the measured ones, but small ones can be far off, and in four salts with nearly degenerate d orbitals Fe's Mössbauer splittings were mostly 1.6 to 3 times too large."}, "notes": ["The gradients are for atoms at rest. Vzz is the tensor's principal value of largest size. A coupling is the size of eQVzz/h, for the isotope's tabulated quadrupole moment Q (Stone, IAEA, INDC(NDS)-0833, 2021).", "Spin–orbit coupling is left out, which can move the gradients at and beside In. In our tests it moved some heavy elements' by next to nothing, and Bi's in Bi₂Se₃ by over half.", "The gradients are those of the magnetic state, whose order, uneven filling of the orbitals or slight distortion can give a site a gradient or an asymmetry that the structure's symmetry forbids. Where it makes a site's atoms differ, the largest is given. An NQR line leaves out the hyperfine field of that order, which would split it.", "The remaining notes are on the crystal's structure and ground state.", "r²SCAN can give a metal moments that are too large, or that the real one lacks, and can choose the wrong order."], "caution": "Some of these results are doubtful; see the notes after them.", "values": {"sites": {"Sc": {"Vzz_1e21_V_per_m2": 0.79, "asymmetry": 0.14, "isotope": "45Sc", "quadrupole_coupling_size_MHz": 4.18, "highest_NQR_line_MHz": 0.895}, "In": {"Vzz_1e21_V_per_m2": -12.6, "asymmetry": 0.21, "isotope": "115In", "quadrupole_coupling_size_MHz": 236, "highest_NQR_line_MHz": 39.2}, "Al": {"Vzz_1e21_V_per_m2": -2.54, "asymmetry": 0.16, "Vzz_axis": "along b", "isotope": "27Al", "quadrupole_coupling_size_MHz": 8.99, "highest_NQR_line_MHz": 2.68}}}, "structure": {"cell": {"a": 6.21, "b": 8.56, "c": 3.136}, "sites": [["Sc", "4e", 0.25, 0.25, 0], ["In", "2c", 0.5, 0, 0.5], ["Al", "2d", 0, 0, 0.5]], "relaxed_in": "r²SCAN", "starting_structure": "a calculated one from the Alexandria database"}, "ground_state": {"method": "r²SCAN", "program": "dft", "energy_above_hull_meV_per_atom": 22, "magnetic_order": "antiferromagnetic", "kind_of_order_is_decided_in_this_method": false}, "notes_on_the_results": {"notes": ["By Löwdin's projections, Al's p orbital along the axis of Vzz holds 1.01 electrons, and the two across it 0.76 each on average. These counts move charge from anions to cations, so they compare only between sites with like neighbours, and to about 0.03 electron. In our tests such counts followed large changes of a gradient, but not always those of about 10%.", "At Sc and In, a coarser mesh of k-points may change the gradient by up to a quarter, or by 0.04 × 10²¹ V/m² where it is small.", "The remaining notes are on the crystal's structure and ground state.", "Another structure of this formula, one from Alexandria in space group P4/mmm, lies 13 meV per atom below the crystal.", "The magnetic order is undecided, since the lowest states are too close to rank with confidence."]}, "run_times": {"this_property": ["r²SCAN single point with electric field gradients, 2 runs (8 atoms, spin-polarised): 30 s (1,152 k-points) and 51 s (2,380 k-points) on 16 vCPUs (Intel Xeon).", "r²SCAN single point (8 atoms, 1,248 k-points, spin-polarised): 49 s on 16 vCPUs (Intel Xeon).", "Together these used 35 vCPU-minutes."]}}